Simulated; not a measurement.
{"formula": "Sc2Se3", "space_group": "P-31c", "property": "orbital make-up of the electronic states", "method": {"name": "r²SCAN, with Löwdin's projections of the states", "program": "our DFT code", "known_error": "In our tests on 61 crystals, our DFT code and VASP agreed within 0.05 eV on a centre and 1 point on a share nine times in ten, but another choice of orbitals often changes a share by 10 to 60% of itself, and typically moves a centre by 0.1 eV, or by 0.3 for an early metal's d and 0.7 for a metal's p."}, "notes": ["Our DFT code projects the states on free atoms' orbitals, made orthogonal by Löwdin's method, and our own script averages over energy, so counts and shares are approximate.", "A shell's centre is the mean energy of the middle 80% of its filled states, over all its element's atoms, and its marks are the means around their 10% and 90% points. Its count includes its share of the bonds, so a formally empty shell has one too.", "Energies are from the valence-band top, and states are counted down to −17 eV. A shell may have gaps between its marks, so its centre is a mean and needn't be a level. Weight in a distant band can pull a mark far out, and the centre too.", "The shares of the highest filled and the lowest empty state are means over any states that are degenerate with them. Those within 0.3 eV can differ, since a flatter band nearby can outweigh that state.", "The rest of the states lies in shells that aren't named, such as most elements' outer s, or in no orbital, as between the atoms. Most metals' empty p shells aren't projected on, so their neighbours' counts and shares take in part of that weight.", "The d shell of Sc is wide enough to take in part of the neighbours' states, so its weight in the filled states can be too high.", "These states are calculated without spin–orbit coupling, which would split Se 4p.", "The remaining notes are on the crystal's structure and ground state.", "The gap in r²SCAN is typically 20 to 30% too narrow, by our tests."], "caution": "The crystal's structure or ground state is in some doubt; see the notes after the results.", "structure": {"cell": {"a": 6.687, "c": 12.734}, "sites": [["Sc", "2b", 0, 0, 0], ["Sc", "2c", "1/3", "2/3", 0.25], ["Sc", "4f", "1/3", "2/3", 0.5166], ["Se", "12i", 0.0179, 0.342, 0.1204]], "relaxed_in": "r²SCAN", "starting_structure": "a calculated one from the Open Quantum Materials Database"}, "values": {"filled_shells": {"Sc 3d": {"electrons_per_atom": 1.6, "centre_eV": null, "lower_mark_eV": null, "upper_mark_eV": -1.2}, "Se 4p": {"electrons_per_atom": 4.7, "centre_eV": -2.3, "lower_mark_eV": -3.8, "upper_mark_eV": -0.9}}, "shares_within_0.3_eV_of_the_valence_band_top_percent": {"Se 4p": 93, "Sc 3d": 6, "the rest": 2}, "shares_within_0.3_eV_of_the_conduction_band_bottom_percent": {"Sc 3d": 88, "Se 4p": 8, "the rest": 4}, "shares_of_the_highest_filled_state_percent": {"Se 4p": 98, "Sc 3d": 1, "the rest": 1}, "shares_of_the_lowest_empty_state_percent": {"Sc 3d": 90, "Se 4p": 6, "the rest": 4}}, "ground_state": {"method": "r²SCAN", "program": "our DFT code", "energy_above_hull_meV_per_atom": 19, "magnetic_order": "none"}, "notes_on_the_results": {"notes": ["Part of Sc 3d lies far down, among the s bands, which pull its lower mark down to −8.3 eV, and can pull its centre too, which comes out at −2.52 eV, so neither is given as a value.", "The remaining notes are on the crystal's structure and ground state.", "The crystal lies 19 meV per atom above another structure of this formula, one from the Materials Project in space group Fddd."]}, "run_times": {"this_property": ["Our DFT code, r²SCAN single point with density of states (20 atoms, 75 k-points, 500-point k-mesh for the density of states): 44 s on 16 vCPUs (AMD EPYC)."]}}